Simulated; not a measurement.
{"formula": "Ag6Au2Sb", "space_group": "Immm", "property": "electric field gradients and quadrupole couplings", "method": {"name": "r²SCAN", "program": "dft", "known_error": "These runs use's own PAW data, which differ from the ground state's."}, "notes": ["The gradients are for atoms at rest. Vzz is the tensor's principal value of largest size. A coupling is the size of eQVzz/h, for the isotope's tabulated quadrupole moment Q (Stone, IAEA, INDC(NDS)-0833, 2021). A site's number counts its element's sites in the structure's order.", "Spin–orbit coupling is left out, which can move the gradients at and beside Au and Sb. In our tests it moved some heavy elements' by next to nothing, and Bi's in Bi₂Se₃ by over half."], "caution": "Some of these results are doubtful; see the notes after them.", "values": {"sites": {"Ag1": {"Vzz_1e21_V_per_m2": 1.75, "asymmetry": 0.25}, "Ag2": {"Vzz_1e21_V_per_m2": -1.58, "asymmetry": 0.26}, "Au": {"Vzz_1e21_V_per_m2": 2.86, "asymmetry": 0.22, "Vzz_axis": "along c", "isotope": "197Au", "quadrupole_coupling_size_MHz": 37.9, "highest_NQR_line_MHz": 19.1}, "Sb": {"Vzz_1e21_V_per_m2": null}}}, "structure": {"cell": {"a": 3.024, "b": 8.77, "c": 12.429}, "sites": [["Ag", "4g", 0, 0.3372, 0], ["Ag", "8l", 0, 0.3305, 0.3277], ["Au", "4i", 0, 0, 0.3366], ["Sb", "2a", 0, 0, 0]], "relaxed_in": "r²SCAN", "starting_structure": "a calculated one from the Alexandria database"}, "ground_state": {"method": "r²SCAN", "program": "dft", "energy_above_hull_meV_per_atom": 62, "magnetic_order": "none"}, "notes_on_the_results": {"notes": ["In 10²¹ V/m², Vzz comes out as +13.1 (asymmetry 0.57) at Sb. That isn't given as a value, since it changes much with the k-points.", "At Au, a coarser mesh of k-points changes the gradient by 17%.", "By Löwdin's projections in the DFT code, Au's d orbitals hold 9.81 electrons, and dxy + dx²−y² − (dxz + dyz)/2 − dz² is −0.01, with z along the axis of Vzz. These counts move charge from anions to cations, so they compare only between sites with like neighbours, and to about 0.03 electron. A positive imbalance makes Vzz more positive, but uneven p orbitals, which aren't counted, often outweigh it.", "The gradient at Au is less sure than the known error says. Those of linear gold(I) were 11 to 38% too small, and those of square-planar gold(III) up to 1.9 mm/s off, most of all where the measured one is near zero.", "At Ag1 and Ag2, a coarser mesh of k-points may change the gradient by up to a quarter, or by 0.04 × 10²¹ V/m² where it is small."]}, "run_times": {"this_property": ["r²SCAN single point with electric field gradients (9 atoms, 3,000 k-points): 42 s on 16 vCPUs (Intel Xeon).", "r²SCAN single point with electric field gradients on a coarser k-mesh as a check (9 atoms, 1,152 k-points): 61 s on 4 vCPUs (Intel Xeon).", "r²SCAN single point (9 atoms, 576 k-points): 37 s on 4 vCPUs (AMD EPYC).", "Together these used 18 vCPU-minutes."]}}